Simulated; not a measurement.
{"formula": "CeB6", "space_group": "Pm-3m", "property": "a calculation that gave no result", "of": "the elastic constants, and the bulk, shear and Young's moduli, in HSE06", "method": {"name": "small strains in HSE06, starting from the crystal as relaxed in HSE06", "program": "dft", "in_general": "The crystal is relaxed in HSE06, with D3 dispersion if its ground state is in HSE06+D3 or has layers, chains or molecules, and strained slightly along each independent direction, in its magnetic order. Each cell's atoms are relaxed on a coarse k-mesh, and r²SCAN's change of stress on a fine one corrects for that, except in magnetic, correlated or nearly gapless insulators. The moduli are Hill's means at 0 K. The DFT code relaxes the crystal and each strained cell's atoms, and gives the stresses. Our own scripts combine them and fit the constants."}, "notes": ["Its times may leave out other runs that it had begun."], "structure": {"cell": {"a": 4.126}, "sites": [["Ce", "1a", 0, 0, 0], ["B", "6f", 0.2001, 0.5, 0.5]], "relaxed_in": "HSE06", "starting_structure": "a measured one from the Crystallography Open Database"}, "notes_on_the_results": {"notes": ["The electrons did not reach self-consistency."]}, "run_times": {"this_calculation": ["r²SCAN relaxation in a fixed cell for the elastic constants, 5 runs (14 atoms, 1,400 k-points, spin-polarised): from 3.1 min to 18 min (both of those: 5 steps) on 16 vCPUs, summing to 38 min.", "r²SCAN relaxation in a fixed cell for the elastic constants, with its SCF unconverged, 2 runs (14 atoms, 1,400 k-points, spin-polarised): 4.9 to 20 min each on 16 vCPUs.", "HSE06 relaxation in a fixed cell for the elastic constants, with its SCF unconverged, 2 runs (14 atoms, 108 k-points, spin-polarised): 75 s to 1.7 min each on 16 vCPUs (AMD EPYC).", "Together these used 18 vCPU-hours."]}}